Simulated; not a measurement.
{"property": "hyperfine couplings of a paramagnetic defect, as ESR and ENDOR would see them", "host": "monoclinic HfO₂", "formula": "HfO2", "defect": "Ba on a site of Hf next to Ba on a site of Hf", "symbol": "Ba_Hf–Ba_Hf", "charge": -1, "spin_S": "1/2", "method": "Every coupling is calculated by DFT, and not measured, in the plane-wave PAW program VASP 6.6.1 (a patched build), with the tensors as in Szász, Hornos, Marsman and Gali (Phys. Rev. B 88, 075202). Each is under its method's name: the screened hybrid HSE06; DD-PBE0, an unscreened hybrid with a share of 1/ε∞ = 0.22 of exact exchange (with ε∞ from r²SCAN in our DFT code); the meta-GGA r²SCAN; or the GGA PBEsol. With less exact exchange a trapped carrier tends to spread further. The cell has 144 sites, on r²SCAN's lattice from our DFT code, with the Γ point alone, a cutoff of 400 eV and the PAW files Ba_sv, Hf_sv and O. The starting structure and the spin came from an earlier search over sites, shapes and spins, in r²SCAN and HSE06 in our DFT code. HSE06 relaxed it at that spin, aiming at forces under 0.05 eV/Å. Each method was then made self-consistent at that one structure and spin, from HSE06's orbitals. The contact term includes VASP's perturbative term for the core's polarisation at O, which VASP finds with a GGA's potential in every method. It leaves out the frozen core's polarisation at Ba and Hf. No quadrupole coupling is given for Hf, as the field gradient there depends too much on the PAW file or on spin–orbit coupling. The calculation is scalar-relativistic, with no spin–orbit coupling, and so has no g shift and no orbital term. It has no vibrations either. Nuclear spins, moments and abundances are from EasySpin's table, after Stone (IAEA INDC(NDS)-0658 and 0650).", "lab_check": "For nuclei other than transition-metal guests' own, the method passed its check against 73 measured couplings of 45 centres: HSE06's median error in a coupling's size was 7%, with 65 within 30%. DD-PBE0's was 7%, r²SCAN's 10% and PBEsol's 19%. HSE06's median error in 16 measured quadrupole couplings' sizes was 8%, and 58 of 71 centres had the point group of their source's model. Signs weren't checked, and many of the measured values were read from abstracts or from others' tables. Another 8 measured centres have no finished calculation.", "known_error": "In tests in HSE06 on a few centres, the largest coupling of the atom with the most spin changed by up to 7% in a cell twice as large (5 centres, in SiC, AlN, Si₃N₄ and HfO₂), by up to 3% with a higher cutoff and finer grids (9 centres), and by under 1% when relaxed further (10). In the first two of those tests, weaker couplings changed by up to 11% and 6%. All of those were at the Γ point. For five more centres in smaller cells of InGaZnO₄, In₂O₃ and ZnO, three of them at a mean-value point, the higher cutoff and finer grids changed none by over 4%. In narrower gaps the spin reaches further, and the errors are larger: for Se⁺ in Si, in PBEsol, 512 sites on a mesh changed the nearest Si's coupling by about 20%, and a weaker one by over a factor of two. Each PAW file was tested on a few small radicals or free ions, against all-electron X2C in PySCF in the same functional, with the coupling's operator by our own code. Each isotope below has VASP's error in a for the worst test with s-like spin, and for the worst with pure p or d spin, whose a comes from polarisation alone, where there was such a test. Those errors are percentages of the all-electron HSE06 value, and a positive one lies on the side away from zero. With p or d spin, much of r²SCAN's and PBEsol's difference from HSE06 in a is this error in the core's treatment, so b and the atoms' spins compare the functionals more fairly. The field gradients weren't tested in that way. Quadrupole couplings of B, Zn, Ga, Ge and In may be somewhat off. Searching 61 defects again, with three times the random moves, found a lower state at 7 of their 183 stable charges (4%).", "definitions": "Couplings are for H = S·A·I, with the state's whole spin S, and include the sign of the isotope's magnetic moment. The isotropic part a is the contact term. The axial part b is half of the dipolar principal value of largest size, so an axial tensor has a + 2b along its axis and a − b across it. At g = 2, 28.0 MHz splits a line by 1 mT. Vzz is the electric field gradient's principal value of largest size, and η is |Vxx − Vyy|/|Vzz|. In the methods other than HSE06, b and Vzz are from the principal values whose axes lie nearest to HSE06's. An atom's spin is the net spin, in electrons, of all the space that is nearer to it than to any other atom, so a vacancy's is shared among its neighbours. The parts by angular momentum are those within its PAW sphere, which misses much of a diffuse orbital and can take in some of a neighbour's. Places are in Å from the defect's middle. They and the axes are in the Cartesian frame of the primitive cell below. A small v is a vacancy.", "notes": ["In the search this charge was never the lowest, at any Fermi level in the gap, so it would be seen only out of equilibrium, as after light or irradiation."], "structure_in_HSE06": {"in_words": "One O lies between the sites, with 2 Hf at 2.01 to 2.32 Å, 3 O at 2.01 to 2.55 Å and 2 Ba at 2.45 to 2.57 Å. One O lies between the sites, with 1 O at 1.44 Å, 2 Hf at 2.03 to 2.63 Å and 2 Ba at 2.53 to 2.70 Å. One Ba lies 0.70 Å from a 7-fold site of Hf, with 10 O at 2.32 to 3.31 Å. One Ba lies 0.75 Å from a 7-fold site of Hf, with 9 O at 2.35 to 3.32 Å. A 3-fold site of O is empty, 3.11 Å from the O, 1.32 Å from the O and 2.49 Å from the Ba. A 3-fold site of O is empty, 1.12 Å from the O, 3.27 Å from the O and 1.55 Å from the Ba. The two empty sites are 2.57 Å apart. A host's atom between the sites, with an empty site beside it, has sometimes just swung aside, with its bonds whole.", "atoms_as_element_x_y_z_spin": ["O 1.63 -0.73 -0.85 0.54", "O -1.70 1.05 0.59 0.00", "Ba -0.73 -0.29 -1.33 0.02", "Ba 0.72 0.15 1.40 0.00", "O -2.97 1.14 -0.07 0.00", "O 3.19 -1.62 0.06 0.43", "Hf 1.89 -2.60 -1.53 -0.02", "Hf -1.69 2.61 1.89 0.00", "O -2.09 -1.58 -2.69 0.00", "Hf 3.79 0.13 -0.98 -0.01", "O 2.13 1.37 2.82 0.00", "O 0.07 -2.10 1.85 0.00", "O 0.02 1.95 -1.71 0.00", "O 3.38 -1.38 -2.57 0.00", "O 2.50 1.52 -0.02 0.00", "O -3.21 1.24 2.69 0.00", "Hf -3.82 -0.37 1.21 0.00", "O -0.76 1.54 3.40 0.00", "O -0.04 -3.37 -1.61 0.00", "O -2.40 -1.61 0.24 0.00", "O -2.37 1.24 -2.78 0.00", "O 0.92 -1.77 -3.26 0.01", "O 2.44 -1.39 2.89 0.00", "O 0.19 3.28 1.85 0.00", "O -2.29 3.73 0.22 0.00", "O 2.77 1.17 -2.65 0.00"]}, "spin_on_all_atoms_by_element": {"HSE06": {"Ba": 0.02, "Hf": -0.02, "O": 1.0}, "DD-PBE0": {"Ba": 0.02, "Hf": -0.02, "O": 1.0}, "r²SCAN": {"Ba": 0.02, "Hf": -0.02, "O": 1.0}, "PBEsol": {"Ba": 0.02, "Hf": -0.01, "O": 0.98}}, "isotopes": {"¹⁷O": {"I": "5/2", "γ/2π_MHz/T": -5.774, "Q_barn": -0.0256, "natural_abundance_percent": 0.038, "tests_on_radicals": {"with s-like spin": {"all_electron_a_in_HSE06_MHz": -275, "VASP's_error_percent": {"HSE06": 3, "r²SCAN": 15, "PBEsol": 6}}, "with pure p spin": {"all_electron_a_in_HSE06_MHz": -58.8, "VASP's_error_percent": {"HSE06": 5, "r²SCAN": 69, "PBEsol": 19}}, "VASP's_error_in_b_in_HSE06_percent": 2}}, "¹³⁷Ba": {"I": "3/2", "γ/2π_MHz/T": 4.763, "Q_barn": 0.245, "natural_abundance_percent": 11.232, "tests_on_radicals": {"with s-like spin": {"all_electron_a_in_HSE06_MHz": 1901, "VASP's_error_percent": {"HSE06": 4, "r²SCAN": -5, "PBEsol": 5}}, "VASP's_error_in_b_in_HSE06_percent": 4}}, "¹⁷⁷Hf": {"I": "7/2", "γ/2π_MHz/T": 1.728, "Q_barn": 3.37, "natural_abundance_percent": 18.6, "tests_on_radicals": {"with pure d spin": "none", "with s-like spin": {"all_electron_a_in_HSE06_MHz": 511, "VASP's_error_percent": {"HSE06": 10, "r²SCAN": 10, "PBEsol": 12}}, "VASP's_error_in_b_in_HSE06_percent": -7}}}, "about_the_shells": "No symmetry was imposed on the runs. The approximate point group has those of the crystal's operations that keep the nearby atoms within 0.07 Å (0.2 Å in a flexible network, if its bonds match), and the main spins and their couplings within 15%, in HSE06 or on a mesh if one was run. Spins and tensors are averaged over it, since the supercell and its k-point often have less symmetry than the defect. Where they split like nuclei by more than that, the group found is too low. A shell is the nuclei of one element that lie about as far from the defect's middle and whose principal values match within about 5% of the largest, by symmetry or by chance. Its values are their mean, and its place, neighbours and axis are those of one of them. Only the defect's own atoms, those with the most spin and the most strongly coupled are given, and none that lies nearly as close to the defect's image in the next cell. The values are for one frozen structure, whose spin can be gathered on fewer atoms than ESR finds. A real centre that hops or tunnels between like distortions shows their average, and one on another of the host's sites may differ.", "approximate_point_group": "C1", "shells": [{"nucleus": "¹⁷O", "count": 1, "role": "the defect's own and the one with the most spin in HSE06", "place_Å": "1.63 -0.73 -0.85", "neighbours": "1 O at 2.01 Å, 2 Hf at 2.01 to 2.32 Å and 2 Ba at 2.45 to 2.57 Å", "spin_on_each_atom": {"HSE06": 0.535, "DD-PBE0": 0.531, "r²SCAN": 0.519, "PBEsol": 0.485}, "spin_in_its_sphere_in_HSE06": {"s": 0.012, "p": 0.461}, "isotropic_a_MHz": {"HSE06": -69.3, "DD-PBE0": -66.0, "r²SCAN": -95.0, "PBEsol": -49.4}, "core's_part_of_a_in_HSE06_MHz": 75.6, "axial_b_MHz": {"HSE06": -87.7, "DD-PBE0": -87.0, "r²SCAN": -85.3, "PBEsol": -77.0}, "principal_values_in_HSE06_MHz": [-245, 19.4, 17.4], "axis_of_b_in_HSE06": "0.69 -0.39 0.62", "quadrupole_coupling_eQVzz/h_MHz": {"HSE06": -8.25, "DD-PBE0": -8.17, "r²SCAN": -7.85, "PBEsol": -7.02}, "η_in_HSE06": 0.23}, {"nucleus": "¹³⁷Ba", "count": 1, "role": "the defect's own", "place_Å": "-0.73 -0.29 -1.33", "from_the_nearest_atom_with_the_most_spin_Å": 2.45, "neighbours": "10 O at 2.32 to 3.31 Å", "spin_on_each_atom": {"HSE06": 0.021, "DD-PBE0": 0.022, "r²SCAN": 0.023, "PBEsol": 0.025}, "spin_in_its_sphere_in_HSE06": {"s": 0.001, "p": 0.012, "d": 0.011}, "isotropic_a_MHz": {"HSE06": 62.2, "DD-PBE0": 61.9, "r²SCAN": 66.1, "PBEsol": 51.2}, "axial_b_MHz": {"HSE06": 23.0, "DD-PBE0": 23.2, "r²SCAN": 24.7, "PBEsol": 26.5}, "principal_values_in_HSE06_MHz": [108, 39.5, 39.0], "axis_of_b_in_HSE06": "0.99 0.02 0.11", "quadrupole_coupling_eQVzz/h_MHz": {"HSE06": -115, "DD-PBE0": -115, "r²SCAN": -114, "PBEsol": -108}, "η_in_HSE06": 0.64}, {"nucleus": "¹³⁷Ba", "count": 1, "role": "the defect's own", "place_Å": "0.72 0.15 1.40", "from_the_nearest_atom_with_the_most_spin_Å": 2.57, "neighbours": "9 O at 2.35 to 3.32 Å", "spin_on_each_atom": {"HSE06": -0.003, "DD-PBE0": -0.003, "r²SCAN": -0.003, "PBEsol": -0.002}, "spin_in_its_sphere_in_HSE06": {"d": -0.003}, "isotropic_a_MHz": {"HSE06": -9.66, "DD-PBE0": -9.2, "r²SCAN": -9.12, "PBEsol": -6.52}, "axial_b_MHz": {"HSE06": 0.18, "DD-PBE0": 0.19, "r²SCAN": 0.24, "PBEsol": 0.41}, "principal_values_in_HSE06_MHz": [-10.0, -9.68, -9.31], "quadrupole_coupling_eQVzz/h_MHz": {"HSE06": -103, "DD-PBE0": -103, "r²SCAN": -104, "PBEsol": -102}, "η_in_HSE06": 0.85}, {"nucleus": "¹⁷O", "count": 1, "place_Å": "3.19 -1.62 0.06", "from_the_nearest_atom_with_the_most_spin_Å": 2.01, "neighbours": "1 O at 2.01 Å and 3 Hf at 2.07 to 2.28 Å", "spin_on_each_atom": {"HSE06": 0.433, "DD-PBE0": 0.432, "r²SCAN": 0.426, "PBEsol": 0.416}, "spin_in_its_sphere_in_HSE06": {"s": 0.014, "p": 0.37}, "isotropic_a_MHz": {"HSE06": -94.2, "DD-PBE0": -91.1, "r²SCAN": -112, "PBEsol": -72.4}, "core's_part_of_a_in_HSE06_MHz": 60.5, "axial_b_MHz": {"HSE06": -70.5, "DD-PBE0": -70.3, "r²SCAN": -69.2, "PBEsol": -65.1}, "principal_values_in_HSE06_MHz": [-235, -24.3, -23.1], "axis_of_b_in_HSE06": "0.90 -0.38 0.23", "quadrupole_coupling_eQVzz/h_MHz": {"HSE06": -6.36, "DD-PBE0": -6.35, "r²SCAN": -6.16, "PBEsol": -5.84}, "η_in_HSE06": 0.08}, {"nucleus": "¹⁷⁷Hf", "count": 1, "place_Å": "1.89 -2.60 -1.53", "from_the_nearest_atom_with_the_most_spin_Å": 2.01, "neighbours": "7 O at 2.01 to 2.28 Å", "spin_on_each_atom": {"HSE06": -0.019, "DD-PBE0": -0.018, "r²SCAN": -0.017, "PBEsol": -0.013}, "spin_in_its_sphere_in_HSE06": {"s": -0.001, "p": -0.001, "d": -0.019}, "isotropic_a_MHz": {"HSE06": -26.2, "DD-PBE0": -25.3, "r²SCAN": -24.2, "PBEsol": -20.0}, "axial_b_MHz": {"HSE06": -0.7, "DD-PBE0": -0.68, "r²SCAN": -0.66, "PBEsol": -0.53}, "principal_values_in_HSE06_MHz": [-27.6, -26.0, -25.0], "axis_of_b_in_HSE06": "0.04 0.57 0.82"}, {"nucleus": "¹⁷⁷Hf", "count": 1, "place_Å": "3.46 -2.88 1.68", "from_the_nearest_atom_with_the_most_spin_Å": 3.79, "neighbours": "7 O at 2.07 to 2.32 Å", "spin_on_each_atom": {"HSE06": 0.01, "DD-PBE0": 0.011, "r²SCAN": 0.011, "PBEsol": 0.014}, "spin_in_its_sphere_in_HSE06": {"p": 0.002, "d": 0.008}, "isotropic_a_MHz": {"HSE06": 11.3, "DD-PBE0": 11.5, "r²SCAN": 9.68, "PBEsol": 9.29}, "axial_b_MHz": {"HSE06": 3.97, "DD-PBE0": 4.02, "r²SCAN": 4.04, "PBEsol": 4.42}, "principal_values_in_HSE06_MHz": [19.3, 7.72, 7.02], "axis_of_b_in_HSE06": "-0.30 -0.45 0.84"}, {"nucleus": "¹⁷⁷Hf", "count": 1, "place_Å": "3.79 0.13 -0.98", "from_the_nearest_atom_with_the_most_spin_Å": 2.32, "neighbours": "8 O at 2.12 to 2.32 Å", "spin_on_each_atom": {"HSE06": -0.011, "DD-PBE0": -0.011, "r²SCAN": -0.011, "PBEsol": -0.009}, "spin_in_its_sphere_in_HSE06": {"p": -0.001, "d": -0.01}, "isotropic_a_MHz": {"HSE06": -15.7, "DD-PBE0": -15.2, "r²SCAN": -14.9, "PBEsol": -12.9}, "axial_b_MHz": {"HSE06": -0.71, "DD-PBE0": -0.69, "r²SCAN": -0.72, "PBEsol": -0.56}, "principal_values_in_HSE06_MHz": [-17.1, -15.3, -14.6], "axis_of_b_in_HSE06": "0.61 0.63 -0.47"}, {"nucleus": "¹⁷⁷Hf", "count": 1, "place_Å": "5.97 -2.45 3.77", "from_the_nearest_atom_with_the_most_spin_Å": 6.57, "neighbours": "7 O at 2.03 to 2.23 Å", "spin_on_each_atom": {"HSE06": 0.0, "DD-PBE0": 0.0, "r²SCAN": 0.001, "PBEsol": 0.001}, "isotropic_a_MHz": {"HSE06": 2.91, "DD-PBE0": 3.06, "r²SCAN": 3.78, "PBEsol": 4.79}, "axial_b_MHz": {"HSE06": 0.22, "DD-PBE0": 0.23, "r²SCAN": 0.28, "PBEsol": 0.37}, "principal_values_in_HSE06_MHz": [3.35, 2.71, 2.66], "axis_of_b_in_HSE06": "0.68 -0.07 0.73"}], "agreement_between_methods": {"about": "Each is against HSE06. The overlap is 1 − Σ|s − s′|/Σ(|s| + |s′|) over all atoms, and is 1 where their spins are the same. The counts and the mean are over the shells above that have a principal value of 5 MHz or more in HSE06, and the mean is of the changes' sizes, in the principal value whose axis lies nearest to that of HSE06's largest. DD-PBE0 has nearly HSE06's share of exact exchange in this host, so their agreement is little test.", "DD-PBE0": {"overlap_of_the_atoms'_spins": 1.0, "shells_with_the_same_sign_of_a": "7 of 7", "same_strongest_shell": true, "mean_change_in_the_largest_principal_value_percent": 2}, "r²SCAN": {"overlap_of_the_atoms'_spins": 0.98, "shells_with_the_same_sign_of_a": "7 of 7", "same_strongest_shell": true, "mean_change_in_the_largest_principal_value_percent": 7}, "PBEsol": {"overlap_of_the_atoms'_spins": 0.94, "shells_with_the_same_sign_of_a": "7 of 7", "same_strongest_shell": true, "mean_change_in_the_largest_principal_value_percent": 16}}, "host_crystal": {"space_group": "P2_1/c", "primitive_cell_Å": ["5.1136 0.0000 -0.0068", "0.0000 5.1816 0.0000", "-0.8647 0.0000 5.2237"], "supercell_matrix": [[-1, 2, -1], [1, 2, 1], [2, -1, -1]], "nearest_image_Å": 12.4}, "run_times": ["a rough start in PBEsol or PBEsol+U, an HSE06 relaxation, and the couplings in HSE06 and then in the three other methods, in VASP (144 atoms): 8,102 s on 16 vCPUs (Intel Xeon)."]}